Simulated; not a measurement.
{"formula": "SnO", "space_group": "Pca2_1", "property": "Seebeck coefficient against doping and temperature", "of": {"carriers": "electrons"}, "method": {"name": "Boltzmann equation at a constant relaxation time, on r²SCAN's bands with spin–orbit coupling and without rVV10", "program": "The DFT code and BoltzTraP2 26.3.1", "known_error": "In our only tests with gaps over 1 eV in r²SCAN, on three oxides and TiCoSb, whose gaps reach 2.2 eV, it fell short of all 14 measured coefficients, typically by a third."}, "notes": ["Each mass is that of one parabolic band with as many electrons and the same conductivity or Seebeck coefficient.", "The values without an axis are for grains of all orientations side by side.", "While one sign of carrier conducts, the coefficient depends on how the relaxation time changes with energy, and not on its length. The second set of values has scattering in proportion to the density of states, which in doped crystals missed measurements by more, nearly always falling short, and sometimes had the wrong sign.", "Doping only moves the Fermi level in the static crystal's bands, which is crude at 10²¹ per cm³. Phonon drag and polarons are left out, and whether the crystal can be so doped or so heated isn't calculated.", "The remaining notes are on the crystal's structure and ground state.", "The gap in r²SCAN+rVV10 is typically 20 to 30% too narrow, by our tests."], "caution": "The crystal's structure or ground state is in some doubt; see the notes after the results.", "structure": {"cell": {"a": 5.343, "b": 5.617, "c": 5.07}, "sites": [["Sn", "4a", 0.0211, 0.2296, 0], ["O", "4a", 0.1267, 0.1008, 0.3729]], "relaxed_in": "r²SCAN+rVV10", "starting_structure": "a calculated one from the Alexandria database"}, "values": {"net_doping_per_cm3": [1e+18, 1e+19, 1e+20, 1e+21], "seebeck_coefficient_microvolt_per_K": {"300 K": [-496, -302, -143, -53], "600 K": [-619, -422, -237, -100], "900 K": [-691, -494, -301, -140]}, "seebeck_coefficient_with_scattering_by_density_of_states_microvolt_per_K": {"300 K": [-424, -231, -80, -10], "600 K": [-531, -334, -155, -33], "900 K": [-596, -399, -210, -61]}, "seebeck_coefficient_by_axis_microvolt_per_K": {"a": {"300 K": [-485, -292, -140, -57], "600 K": [-619, -423, -241, -106], "900 K": [-697, -499, -308, -146]}, "b": {"300 K": [-500, -306, -146, -61], "600 K": [-627, -430, -245, -112], "900 K": [-704, -506, -314, -154]}, "c": {"300 K": [-500, -306, -144, -42], "600 K": [-612, -415, -228, -85], "900 K": [-676, -478, -285, -123]}}, "conductivity_over_relaxation_time_1e18_per_ohm_m_s": {"300 K": [0.052, 0.52, 4.9, 44], "600 K": [0.049, 0.48, 4.8, 42], "900 K": [0.045, 0.45, 4.4, 39]}, "conductivity_over_relaxation_time_by_axis_1e18_per_ohm_m_s": {"a": {"300 K": [0.045, 0.44, 3.9, 38], "600 K": [0.039, 0.39, 3.8, 37], "900 K": [0.037, 0.37, 3.7, 34]}, "b": {"300 K": [0.047, 0.47, 4.5, 45], "600 K": [0.045, 0.45, 4.5, 44], "900 K": [0.044, 0.44, 4.4, 42]}, "c": {"300 K": [0.065, 0.65, 6.4, 50], "600 K": [0.061, 0.61, 5.9, 47], "900 K": [0.053, 0.53, 5.2, 42]}}, "undoped_seebeck_coefficient_microvolt_per_K": {"900 K": -343}, "undoped_seebeck_coefficient_with_scattering_by_density_of_states_microvolt_per_K": {"900 K": -378}, "undoped_seebeck_coefficient_by_axis_microvolt_per_K": {"a": {"900 K": -547}, "b": {"900 K": -29}, "c": {"900 K": -572}}, "undoped_conductivity_over_relaxation_time_1e18_per_ohm_m_s": {"900 K": 9.2e-05}, "undoped_conductivity_over_relaxation_time_by_axis_1e18_per_ohm_m_s": {"a": {"900 K": 6.8e-05}, "b": {"900 K": 0.00011}, "c": {"900 K": 9.5e-05}}, "undoped_carriers_of_each_sign_per_cm3": {"900 K": 1300000000000000.0}, "fermi_level_above_the_conduction_band_bottom_eV": {"300 K": [-0.08, -0.02, 0.07, 0.26], "600 K": [-0.23, -0.11, 0.03, 0.24], "900 K": [-0.4, -0.22, -0.04, 0.21]}, "conductivity_mass_in_electron_masses": {"300 K": [0.54, 0.54, 0.57, 0.63], "600 K": [0.58, 0.58, 0.59, 0.66], "900 K": [0.63, 0.63, 0.64, 0.71]}, "seebeck_mass_in_electron_masses": {"300 K": [1.0, 1.0, 1.2, 1.8], "600 K": [1.3, 1.3, 1.4, 1.8], "900 K": [1.5, 1.5, 1.6, 1.9]}, "highest_power_factor_over_relaxation_time_1e10_W_per_m_K2_s": {"300 K": 12, "600 K": 43, "900 K": 78}, "doping_at_that_power_factor_per_cm3": {"300 K": 1e+21, "600 K": 1e+21, "900 K": 1e+21}, "seebeck_coefficient_at_that_power_factor_microvolt_per_K": {"300 K": -53, "600 K": -100, "900 K": -140}, "with_a_coefficient_of_at_least_100_microvolt_per_K": {"highest_power_factor_over_relaxation_time_1e10_W_per_m_K2_s": {"300 K": 12}, "doping_at_that_power_factor_per_cm3": {"300 K": 2e+20}, "seebeck_coefficient_at_that_power_factor_microvolt_per_K": {"300 K": -101}}, "gap_of_these_bands_eV": 1.86}, "ground_state": {"method": "r²SCAN+rVV10", "program": "dft", "energy_above_hull_meV_per_atom": 59, "magnetic_order": "none"}, "notes_on_the_results": {"notes": ["The bands have a gap of 1.86 eV, against a gap of 1.91 eV without spin–orbit coupling.", "Within 0.3 eV of their bottom, the conduction bands have minima at a point near k = (0.42, 0.5, 0.35) (4 valleys, in one spin–orbit branch), at a point near k = (0.42, 0.5, 0.33) (4 valleys, in one spin–orbit branch, 0.06 eV higher), at a point near k = (0.5, 0.5, 0.32) (2 valleys, in one spin–orbit branch, 0.10 eV higher), at a point near k = (0.5, 0.5, 0.31) (2 valleys, in one spin–orbit branch, 0.15 eV higher) and further off at other points. Here k is in the reciprocal axes of the conventional cell. Valleys with a barrier of under 15 meV between them count as one. Where the coupling parts the spins, a valley that is named for a point may lie beside it. Where two bands cross, the interpolation can make the crossing look like a valley.", "The sums count the calculated bands' states within 1.2 eV of the band edges, with BoltzTraP2's limit on the Fermi function's argument (fd._FD_XMAX) set to 60. For the second set, our script finds the mean squared velocity at each energy in bins of 0.005 meV, on up to eight randomly shifted k-meshes.", "BoltzTraP2 interpolated the bands from 395 k-points that symmetry leaves distinct, and misses further points near the edges by about 3 meV. As a check, the sums were repeated with those further points in the interpolation, with other random shifts. That changes the given tables of Seebeck coefficients and conductivities by 2% or less, with a coefficient's size taken as at least 86 μV/K and at most 500.", "The undoped values hang on the gap, and the coefficient above all on the assumption that electrons and holes have the same relaxation time. At 900 K they hold only for a perfect crystal, since a real one's defects can outnumber so few carriers. At 300 and 600 K so few carriers cross the gap that they aren't given.", "The highest power factor is sought among the dopings of 10¹⁷ to 10²¹ per cm³ that give the coefficient the carriers' own sign, and leave the Fermi level within 0.5 eV of the gap. At 300, 600 and 900 K it is still rising at one of those limits. At 300 K its coefficient is under 100 μV/K in size, so the carriers' own conduction of heat would leave a poor thermoelectric.", "The remaining notes are on the crystal's structure and ground state.", "Another structure of this formula, a measured one (COD 1100021) in space group P4/nmm, lies 20 meV per atom below the crystal."]}, "run_times": {"this_property": ["r²SCAN single point, 2 runs (8 atoms): 7 s (54 k-points) and 14 s (250 k-points) on 4 vCPUs (AMD EPYC).", "r²SCAN single point with band energies, 4 runs (8 atoms, 54 k-points): from 6 s (bands at 10 k-points) to 19 s (bands at 96 k-points) on 4 vCPUs (AMD EPYC), summing to 48 s.", "r²SCAN+SOC single point with band energies, 3 runs (8 atoms, 54 k-points): from 15 s (bands at 54 k-points) to 24 s (bands at 191 k-points) on 16 vCPUs (Intel Xeon), summing to 61 s.", "BoltzTraP2, band interpolation and Boltzmann transport, 2 runs (8 atoms, 14 bands): 16 s (435 irreducible k-points) and 24 s (395 irreducible k-points) on 4 vCPUs (AMD EPYC).", "BoltzTraP2, band interpolation and search for valleys (8 atoms, 14 bands, 395 irreducible k-points): 3 s on 4 vCPUs (AMD EPYC).", "Together these used 24 vCPU-minutes."]}}